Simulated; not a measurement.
{"material": "amorphous La₆₁Si₃₉ oxide", "family": "amorphous high-κ oxides", "design": {"base": "La", "second": "Si", "second_percent": 39, "third": null, "third_percent": 0, "fourth": null, "fourth_percent": 0, "nitrogen": 0}, "nominal_atomic_percent": {"La": 22.63, "O": 62.89, "Si": 14.47}, "method": "One cell of this glass, which learned potentials quenched from the melt and DFT then relaxed. One cell's values scatter about the glass's. Springs kept the hot anions from pairing. So fast a quench leaves more disorder than a real glass has, and the composition may really crystallise or unmix. VASP then calculated the cells in r²SCAN+rVV10 at one k-point, without spin. A cell counts as relaxed if no force is over 0.15 eV/Å. A learned potential proposes how the ions follow a strain or a field, and directions in which it slides are pinned. That can leave one cell's modulus a fifth too high. The moduli are Voigt's averages, an upper bound. Neighbours are counted within 1.32 times the cation's usual distance to its three nearest anions, and their means are over the cations. The mean bond length averages each kind of bond's median. The formation energy is from the elements' crystals and molecules, whose runs had their own cutoff and k-meshes, with no correction. The electrons' responses are plain r²SCAN's. The spectrum is of independent electrons on a finer mesh, with the empty bands raised by HSE06's shift. Tauc's line is fitted where α is 30,000 to 200,000 per cm, and no gap is given where it ends well below the cells' lowest transitions. The index is at 633 nm, from ε∞ in a finite field, with that spectrum's dispersion.", "check_against_measurements": {"summary": "Against measurements on dense films and bulk glasses of oxides and oxynitrides, this method's mean error, and its root-mean-square error in a change, were: density 1% low and 5% (45 cases); Young's modulus 18% low and 21% (29 cases); index 1% high and 3% (34 cases); dielectric constant κ 3% low and 37% (76 cases); Tauc gap 13% low and 23% (31 cases, and 1 with no value). Over amorphous materials of all sorts, they were 1% high and 2% for 50 bond lengths, and 1% high and 13% for 53 coordination numbers. No formation energy or thermal conductivity was compared.", "properties": {"density": {"bar": "met", "least_change_taken_as_resolved": "12%"}, "Young's modulus": {"bar": "missed, with an error in a change of 21% (23% among films), against a bar of 11% and 64% for predicting no change", "least_change_taken_as_resolved": "26%"}, "refractive index": {"bar": "missed, with an error in a change of 4.1% among films, against a bar of 3.5% and 19% for predicting no change", "least_change_taken_as_resolved": "7%"}, "dielectric constant κ": {"bar": "missed, with an error in a change of 37% (45% among films), against a bar of 15% and 90% for predicting no change", "least_change_taken_as_resolved": "57%"}, "Tauc gap": {"bar": "missed, with an error in a change of 23%, against a bar of 9% and 39% for predicting no change", "least_change_taken_as_resolved": "26%"}, "mean bond length": {"bar": "missed, with an error in a change of 2.7% among films, against a bar of 2% and 22% for predicting no change", "least_change_taken_as_resolved": "4%"}, "mean coordination number": {"bar": "missed, with an error in a change of 13% (15% among films), against a bar of 10% and 69% for predicting no change", "least_change_taken_as_resolved": "17%"}}}, "atoms_in_the_cell": {"La": 22, "O": 61, "Si": 14}, "density_g_per_cm3": 5.082, "youngs_modulus_gpa": 79.729, "mean_coordination": 5.861, "mean_bond_length_angstrom": 2.278, "formation_energy_ev_per_atom": -3.496, "static_dielectric_constant": 17.178, "refractive_index": 1.876, "tauc_gap_ev": 5.877, "bulk_modulus_gpa": 74.531, "shear_modulus_gpa": 30.161, "electronic_dielectric_constant": 3.439, "hse06_gap_between_levels_at_gamma_ev": 5.277, "failures": [], "structure_from_the_learned_potential": {"cubic_cell_side_angstrom": 11.33, "positions_angstrom": {"La": [[9.347, 5.043, 2.625], [11.086, 2.233, 11.238], [2.241, 0.223, 9.006], [2.408, 1.416, 2.508], [7.378, 8.508, 0.974], [9.504, 10.806, 6.661], [6.942, 0.908, 4.535], [1.698, 10.036, 5.195], [8.612, 3.192, 7.481], [10.91, 2.272, 4.632], [6.262, 7.899, 4.61], [4.052, 8.621, 10.402], [10.153, 10.779, 2.604], [6.356, 0.037, 9.183], [10.045, 6.174, 10.047], [4.766, 4.895, 2.653], [10.332, 10.049, 10.107], [5.494, 5.065, 8.134], [10.973, 6.169, 6.561], [3.332, 2.568, 6.035], [7.517, 8.064, 8.308], [3.395, 6.877, 6.172]], "O": [[0.936, 5.826, 9.019], [0.503, 10.286, 7.453], [6.352, 9.159, 10.396], [8.529, 8.64, 3.218], [1.582, 5.867, 4.977], [4.177, 10.792, 9.908], [5.605, 9.09, 2.478], [5.874, 3.127, 4.197], [10.632, 9.297, 4.708], [0.04, 1.452, 2.312], [8.211, 5.927, 0.725], [8.565, 3.398, 4.61], [1.267, 10.329, 2.911], [6.237, 4.189, 0.269], [10.704, 8.122, 8.451], [7.783, 0.62, 2.336], [10.561, 1.607, 7.066], [5.876, 9.727, 7.724], [7.718, 1.121, 6.76], [7.133, 5.394, 3.714], [1.753, 2.311, 7.86], [4.675, 2.543, 10.237], [6.813, 6.201, 9.852], [1.797, 9.051, 9.288], [5.771, 10.27, 5.226], [6.856, 4.331, 6.324], [5.807, 7.04, 6.936], [2.768, 4.294, 10.3], [5.698, 6.628, 0.915], [4.092, 11.284, 2.968], [0.123, 0.68, 9.771], [2.206, 1.818, 11.123], [0.12, 4.28, 3.463], [1.325, 7.921, 6.754], [4.602, 6.34, 4.28], [3.47, 8.881, 4.049], [11.21, 5.609, 0.88], [3.731, 4.586, 6.842], [3.728, 3.201, 1.294], [2.182, 6.637, 11.253], [8.454, 8.443, 5.883], [6.861, 1.596, 0.047], [0.947, 7.849, 1.899], [9.868, 6.685, 4.432], [4.649, 0.676, 6.981], [9.123, 5.688, 7.985], [9.147, 8.188, 10.828], [9.408, 0.478, 4.511], [0.593, 10.033, 0.528], [2.696, 3.641, 3.906], [2.149, 5.581, 2.341], [10.696, 3.305, 9.069], [1.71, 1.139, 4.868], [9.277, 0.452, 0.283], [3.153, 9.316, 1.406], [8.441, 10.265, 8.668], [6.953, 3.117, 9.224], [3.486, 9.651, 6.693], [3.582, 6.517, 9.063], [8.909, 2.901, 1.195], [0.016, 3.868, 6.561]], "Si": [[1.511, 9.363, 1.64], [2.326, 5.798, 9.799], [9.41, 8.237, 4.549], [6.746, 5.742, 0.058], [1.611, 4.858, 3.746], [1.241, 6.39, 1.245], [4.904, 10.415, 6.607], [7.079, 4.118, 4.741], [6.228, 2.893, 10.631], [0.201, 2.755, 7.77], [8.205, 1.451, 1.035], [4.135, 9.671, 2.807], [3.315, 2.985, 11.095], [0.821, 8.773, 8.032]]}}, "structure_relaxed_by_dft": {"cubic_cell_side_angstrom": 11.307, "positions_angstrom": {"La": [[9.332, 5.024, 2.607], [11.059, 2.231, 11.237], [2.229, 0.229, 8.986], [2.423, 1.397, 2.505], [7.371, 8.527, 0.978], [9.489, 10.8, 6.652], [6.899, 0.87, 4.528], [1.706, 10.016, 5.183], [8.589, 3.199, 7.444], [10.892, 2.275, 4.635], [6.294, 7.831, 4.595], [4.07, 8.615, 10.358], [10.145, 10.768, 2.598], [6.34, 0.07, 9.154], [10.021, 6.146, 10.019], [4.754, 4.887, 2.629], [10.314, 10.027, 10.098], [5.505, 5.073, 8.103], [10.946, 6.165, 6.536], [3.338, 2.57, 6.032], [7.543, 8.072, 8.296], [3.384, 6.884, 6.144]], "O": [[0.931, 5.836, 8.983], [0.502, 10.28, 7.424], [6.342, 9.199, 10.405], [8.538, 8.636, 3.193], [1.582, 5.858, 4.967], [4.158, 10.795, 9.883], [5.611, 9.061, 2.504], [5.861, 3.085, 4.168], [10.652, 9.28, 4.682], [0.058, 1.461, 2.313], [8.207, 5.905, 0.709], [8.558, 3.374, 4.592], [1.283, 10.32, 2.905], [6.206, 4.199, 0.257], [10.655, 8.12, 8.417], [7.747, 0.582, 2.336], [10.53, 1.611, 7.073], [5.847, 9.69, 7.754], [7.671, 1.127, 6.752], [7.121, 5.368, 3.682], [1.75, 2.326, 7.863], [4.654, 2.564, 10.185], [6.773, 6.224, 9.831], [1.773, 9.045, 9.281], [5.769, 10.196, 5.237], [6.834, 4.317, 6.287], [5.814, 7.04, 6.9], [2.725, 4.294, 10.296], [5.684, 6.636, 0.934], [4.097, 11.247, 3.009], [0.105, 0.694, 9.743], [2.195, 1.804, 11.098], [0.115, 4.276, 3.452], [1.311, 7.901, 6.738], [4.61, 6.321, 4.27], [3.445, 8.829, 4.044], [11.202, 5.582, 0.859], [3.742, 4.586, 6.83], [3.724, 3.185, 1.291], [2.182, 6.653, 11.22], [8.471, 8.432, 5.868], [6.814, 1.588, 0.061], [0.954, 7.823, 1.919], [9.853, 6.665, 4.409], [4.6, 0.639, 6.954], [9.086, 5.682, 7.968], [9.105, 8.169, 10.765], [9.395, 0.476, 4.504], [0.573, 10.003, 0.541], [2.685, 3.615, 3.906], [2.16, 5.554, 2.326], [10.664, 3.324, 9.086], [1.708, 1.127, 4.885], [9.243, 0.431, 0.288], [3.158, 9.296, 1.403], [8.424, 10.282, 8.654], [6.965, 3.103, 9.211], [3.477, 9.568, 6.694], [3.594, 6.505, 9.042], [8.873, 2.881, 1.207], [11.306, 3.871, 6.564]], "Si": [[1.513, 9.335, 1.642], [2.321, 5.801, 9.771], [9.424, 8.227, 4.522], [6.727, 5.754, 0.062], [1.611, 4.842, 3.735], [1.252, 6.376, 1.237], [4.887, 10.349, 6.61], [7.065, 4.084, 4.704], [6.206, 2.893, 10.608], [0.194, 2.763, 7.785], [8.164, 1.43, 1.04], [4.133, 9.631, 2.819], [3.298, 2.983, 11.064], [0.807, 8.762, 8.012]]}}, "run_times": ["melt and quench on the learned potential PET-MAD-S 1.6 (with VASP's single points, to correct its pressure), 6 runs (97 atoms): 7,236 to 8,471 s each on 4 vCPUs (AMD EPYC).", "r²SCAN+rVV10 relaxation in VASP, 6 runs (97 atoms): 580 to 2,068 s each on 16 vCPUs (AMD EPYC, Intel Xeon).", "r²SCAN response to a field in VASP, 4 runs (97 atoms): 1,646 to 3,137 s each on 16 vCPUs (AMD EPYC, Intel Xeon).", "r²SCAN+rVV10 force constants in VASP, 4 runs (97 atoms): 828 to 1,631 s each on 16 vCPUs (AMD EPYC).", "r²SCAN+rVV10 elastic constants in VASP, 6 runs (97 atoms): 1,251 to 2,744 s each on 16 vCPUs (AMD EPYC, Intel Xeon).", "HSE06 levels in VASP, 4 runs (97 atoms): 268 to 421 s each on 16 vCPUs (AMD EPYC, Intel Xeon).", "r²SCAN optical spectrum in VASP, 4 runs (97 atoms): 1,192 to 1,765 s each on 16 vCPUs (AMD EPYC)."]}